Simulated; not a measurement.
{"formula": "Rb2BaNp2O7", "space_group": "I4/mmm", "property": "Mössbauer parameters", "of": {"nucleus": "237Np"}, "method": {"name": "r²SCAN", "program": "dft", "known_error": "In our tests its isomer shifts missed 6 measured ones by 6 mm/s on average, of a range of 92."}, "notes": ["The parameters are for atoms at rest. They are calculated with harder PAW data than usual. Velocities are for the γ ray of 59.54 keV. They are calculated without the U, on the structure and in the magnetic order that r²SCAN+U gave. The coupling is eQVzz, for the ground level's tabulated quadrupole moment Q of +3886 mb (Stone, IAEA, INDC(NDS)-0833, 2021).", "The isomer shift is against NpAl₂, from the density at the nucleus by a straight line that is fitted to the measured shifts of 6 sites. So few sites, of which only one is in a metal, make the known error itself unsure. The one of Np(VI) was missed by 16 mm/s when it was left out of the fit. We haven't compared this nucleus's calculated couplings with measured ones.", "Spin–orbit coupling is left out, which can move the gradients at and beside Np. In our tests it moved some heavy elements' by next to nothing, and Bi's in Bi₂Se₃ by over half.", "The gradients are those of the magnetic state, whose order, uneven filling of the orbitals or slight distortion can give a site a gradient or an asymmetry that the structure's symmetry forbids.", "The remaining notes are on the crystal's structure and ground state.", "The ground state's moments on neptunium are the spins alone, without the orbital moments that spin–orbit coupling brings. The real moments on neptunium, and their order, may be quite different, or they may vanish.", "With spin–orbit coupling a gap in r²SCAN+U is usually too narrow, so it needn't be nearer the real one than the gap without.", "r²SCAN+U can choose the wrong magnetic order, or give one to a crystal that really has none."], "caution": "The crystal's structure or ground state is in some doubt; see the notes after the results.", "structure": {"cell": {"a": 4.392, "c": 22.499}, "sites": [["Rb", "4e", 0, 0, 0.1904], ["Ba", "2a", 0, 0, 0], ["Np", "4e", 0, 0, 0.4042], ["O", "2b", 0, 0, 0.5], ["O", "4e", 0, 0, 0.3173], ["O", "8g", 0, 0.5, 0.0869]], "relaxed_in": "r²SCAN+U (U = 1 eV on Np)", "starting_structure": "a calculated one from the Alexandria database"}, "values": {"sites": {"Np": {"isomer_shift_mm_per_s": -35, "quadrupole_coupling_mm_per_s": null}}}, "ground_state": {"method": "r²SCAN+U", "program": "dft", "energy_above_hull_meV_per_atom": 12, "magnetic_order": "antiferromagnetic"}, "notes_on_the_results": {"notes": ["At Np the calculation gives a quadrupole coupling eQVzz of +37.36 mm/s, from Vzz = +19.1 towards a neighbouring O and η = 0.44, with Vzz in 10²¹ V/m².", "No quadrupole coupling is given as a value, since the f shell may be partly filled, and this calculation can't be relied on for which of its orbitals are filled.", "No hyperfine field is given, since at Np it usually comes mostly from the 5f electrons' orbital moment, which needs spin–orbit coupling.", "The remaining notes are on the crystal's structure and ground state.", "An order of the f orbitals strains the crystal by up to 0.2% and shifts atoms by up to 0.05 Å, which is averaged out in the structure that is given.", "The electrons with a U may settle in several states, and this is the lowest that a search found in this cell."]}, "run_times": {"this_property": ["r²SCAN single point, 2 runs (24 atoms, spin-polarised): 72 s (30 k-points) and 3.7 min (98 k-points) on 16 vCPUs (Intel Xeon).", "r²SCAN single point with electric field gradients (24 atoms, 98 k-points, spin-polarised, 800 eV cutoff): 19 min on 16 vCPUs (Intel Xeon).", "Together these used 6.3 vCPU-hours."]}}